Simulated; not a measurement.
{"formula": "Ba8In2Sn", "space_group": "C2/m", "property": "relaxed structure and formation energy", "method": {"name": "r²SCAN", "program": "dft", "known_error": "On alloys and other crystals with few anions or none in our tests, it missed measured formation enthalpies by 0.05 eV per atom and volumes by 1.5% on average. Its competing phases and elements may have used any of our builds. Put on one zero, their energies agreed within 0.13 meV per atom in nine of ten, but about one magnetic run in fifty ended in another state."}, "notes": ["A learned potential took the relaxation's first steps, and DFT finished it. No distortion of lower symmetry was looked for, except any that an order of spins or orbitals brings, so the crystal may be unstable against one.", "The values with spin–orbit coupling rest on a further run, with no atom moved and the spins started along c. All the others leave it out.", "The hull is built from a list of measured and predicted phases of these elements, in the same method. Most of those were relaxed by a learned potential and then loosely by DFT, which in a few left the potential's cell as it was.", "The states at the Fermi level are averaged over about 0.1 eV.", "A label such as Ba1 counts that element's sites, in the structure's order.", "The formation energy is relative to bcc Ba, tetragonal In and grey Sn.", "Our list of phases has no other structure of this formula, so none was compared.", "r²SCAN puts grey tin, the reference for Sn, about 0.1 eV per atom too far below white tin, the metal (against the real difference in Mehl et al., arXiv:2010.07168). So a metal's formation energy can be about 0.1 eV too high for each Sn atom, as our fit to measured intermetallics also finds, with a wide scatter. That changes its energy above the hull only where elemental Sn is a competing phase."], "caution": "Some of these results are doubtful; see the notes after them.", "structure": {"cell": {"a": 21.286, "b": 6.047, "c": 8.53, "beta": 109.86}, "sites": [["Ba", "4i", 0.099, 0, 0.4369], ["Ba", "4i", 0.165, 0, 0.9513], ["Ba", "4i", 0.2975, 0, 0.7005], ["Ba", "4i", 0.4735, 0, 0.2137], ["In", "4i", 0.3178, 0, 0.3062], ["Sn", "2a", 0, 0, 0]], "relaxed_in": "r²SCAN", "before_relaxation": {"source": "a calculated one from the Alexandria database", "space_group": "C2/m", "cell": {"a": 21.218, "b": 6.055, "c": 8.617, "beta": 110.45}, "sites": [["Ba", "4i", 0.0977, 0, 0.4399], ["Ba", "4i", 0.1658, 0, 0.9511], ["Ba", "4i", 0.3, 0, 0.7004], ["Ba", "4i", 0.4732, 0, 0.214], ["In", "4i", 0.3181, 0, 0.3079], ["Sn", "2a", 0, 0, 0]]}}, "values": {"formation_energy_eV_per_atom": -0.442, "energy_above_hull_meV_per_atom": 23, "cohesive_energy_eV_per_atom": 2.66, "band_gap_eV": 0.0, "states_at_fermi_level_per_eV_per_atom": 0.36, "unenhanced_sommerfeld_coefficient_mJ_per_K2_per_mol_of_atoms": 0.85, "density_g_per_cm3": 4.65, "volume_Å3_per_atom": 46.93, "magnetic_order": "ferromagnetic", "kind_of_order_is_decided_in_this_method": false, "net_moment_μB_per_formula_unit": 1.98, "formation_energy_with_spin_orbit_eV_per_atom": -0.444, "band_gap_with_spin_orbit_eV": 0.0, "states_at_fermi_level_with_spin_orbit_per_eV_per_atom": 0.36, "dimensions_of_bonding": 3, "is_polar": false, "nearest_neighbours_Å": {"Ba–In": 3.53, "Ba–Sn": 3.6}, "neighbours": {"Ba1": "1 Sn at 3.60 Å, 2 In at 3.80 Å and 6 Ba (3 at 4.06, 1 at 4.13 and 2 at 4.14 Å)", "Ba2": "3 In (1 at 3.61 and 2 at 3.83 Å), 1 Sn at 3.67 Å and 6 Ba (1 at 4.08, 4 at 4.12 and 1 at 4.13 Å)", "Ba3": "3 In (1 at 3.53 and 2 at 3.88 Å) and 10 Ba at 4.06 to 4.70 Å", "Ba4": "1 In at 3.66 Å, 2 Sn at 3.67 Å and 8 Ba at 4.06 to 4.70 Å", "In": "9 Ba at 3.53 to 3.88 Å", "Sn": "8 Ba (2 at 3.60 and 6 at 3.67 Å) [cube]"}, "lowest_mixture_of_other_formulas": [{"formula": "Ba28In11", "space_group": "Imm2", "share_of_atoms": 0.645, "formation_energy_eV_per_atom": -0.395, "structure_is_by_analogy": true}, {"formula": "Ba2Sn", "space_group": "Pnma", "share_of_atoms": 0.273, "formation_energy_eV_per_atom": -0.769, "structure_is_from": "the Materials Project"}, {"formula": "Ba", "share_of_atoms": 0.083}], "energy_above_that_mixture_meV_per_atom": 23}, "notes_on_the_results": {"notes": ["A rougher run with slight opposed spins ended close enough in energy to parallel spins that those may not be the lowest, so the kind of order isn't decided.", "The relaxed crystal is itself among the listed phases, one from Alexandria.", "DFT often gives a metal weak moments that the real one lacks, so this one's may not be real."]}, "run_times": {"relaxation_and_ground_state": ["The learned potential PET-MAD, first guess at the structure, which DFT may not use (11 atoms): 15 s on 4 vCPUs (AMD EPYC).", "r²SCAN single point, 2 runs (11 atoms): 20 s (24 k-points, spin-polarised) and 21 s (96 k-points, light settings) on 4 vCPUs (AMD EPYC).", "r²SCAN single point, 11 runs (spin-polarised, light settings): from 13 s (11 atoms, 96 k-points) to 90 s (22 atoms, 60 k-points) on 16 vCPUs, summing to 5.4 min.", "r²SCAN relaxation, 4 runs (11 atoms): from 16 s (200 k-points, 2 steps) to 59 s (80 k-points, 7 steps) on 16 vCPUs, summing to 2.6 min.", "r²SCAN single point with band energies, 2 runs (11 atoms, 200 k-points, spin-polarised): 41 s (bands at 47 k-points) and 47 s (bands at 142 k-points) on 16 vCPUs (AMD EPYC).", "r²SCAN single point with density of states (11 atoms, 48 k-points, 384-point k-mesh for the density of states, spin-polarised): 40 s on 16 vCPUs (AMD EPYC).", "r²SCAN+SOC single point with density of states (11 atoms, 48 k-points, 384-point k-mesh for the density of states): 2.9 min on 16 vCPUs (AMD EPYC).", "Together these used 3.6 vCPU-hours."]}}